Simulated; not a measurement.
{"formula": "YPt", "space_group": "Pnma", "property": "thermal expansion", "method": {"name": "the quasi-harmonic approximation to first order (Grüneisen's relation), by finite displacements in r²SCAN", "program": "The DFT code for the forces and stresses, with our own scripts for the phonons and their sums", "known_error": "In our test of r²SCAN on 24 metals, mostly elements, the mean coefficient near 300 K was typically 10% from the measured one, and nine in ten were within 27%, while along an axis r²SCAN and PBEsol differed by up to 7 × 10⁻⁶/K in seven metals, and by 17 in a layered one."}, "notes": ["The phonons are frozen waves at 2 special wavevectors, in supercells of up to 16 atoms, with the crystal pulled and pushed by up to 0.8%.", "The modes and the stiffness are kept as at 0 K, so above 300 K a real crystal's coefficient usually rises further than these do.", "The full quasi-harmonic approximation, which lets the crystal soften as it swells, is no surer than the first order. Here the full approximation takes each frequency as a straight line in the strain. In our test on seven cubic crystals, a fifth to a third of its rise over the first-order value came from that simplification.", "In our test, a finer set of wavevectors typically moved the Grüneisen parameter of a group of modes by under 0.1, but by up to 0.4, and its mean frequency by up to 6%.", "The listed modes are at the volume of 0 K, and their Grüneisen parameters are for pressure from all sides. A single mode's is less sure than a group's, above all at a low frequency.", "In a metal the axes are much less sure than their mean.", "Left out are defects, melting and other changes of phase, and any anharmonicity beyond the modes' shift with strain.", "A mean coefficient is over the directions, and at one temperature unless a range is named. The bulk moduli are Reuss's bound. Those at 0 and 300 K are the static lattice's at those temperatures' volumes, so they have only the softening that comes from swelling. The modes are grouped by frequency, and their Grüneisen parameters are weighted by heat capacity. Those, the thermal pressures and any compliances are at the volume of 0 K with zero-point motion, and the mean coefficient is the thermal pressure over three times the modulus there.", "Wavevectors q are in the reciprocal axes of the conventional cell.", "The values leave out spin–orbit coupling."], "caution": "Some of these results are doubtful; see the notes after them.", "values": {"mean_linear_expansion_at_300_K_1e-6_per_K": 10.0, "expansion_by_axis_at_300_K_1e-6_per_K": {"a": 9.7, "b": 3.6, "c": 16.6}, "thermal_pressure_by_axis_at_300_K_MPa_per_K": {"a": 2.9, "b": 3.3, "c": 3.8}, "compliances_at_0_K_per_TPa": {"S11": 14.4, "S22": 15.6, "S33": 11.6, "S12": -7.53, "S13": -1.88, "S23": -6.76}, "mean_linear_expansion_by_temperature_1e-6_per_K": {"100 K": 7.9, "200 K": 9.6, "300 K": 10.0, "400 K": 10.1, "500 K": 10.2, "700 K": 10.4, "1000 K": 10.5, "1300 K": null}, "mean_linear_expansion_from_300_to_1000_K_1e-6_per_K": 10.3, "fully_quasi_harmonic_expansion_at_300_K_1e-6_per_K": 10.5, "electrons_part_of_expansion_1e-6_per_K": 0.1, "mean_gruneisen_parameter_at_300_K": 1.74, "mean_frequency_by_half_of_the_modes_cm-1": {"lower": 79, "upper": 146}, "gruneisen_parameter_by_half_of_the_modes": {"lower": 1.4, "upper": 2.1}, "part_of_mean_expansion_by_half_of_the_modes_1e-6_per_K": {"lower": 3.9, "upper": 5.9}, "thermal_pressure_at_300_K_MPa_per_K": 3.2, "zero_point_swelling_percent_of_volume": 0.26, "volume_at_300_K_Å3_per_atom": 22.27, "density_at_300_K_g_per_cm3": 10.59, "static_bulk_modulus_GPa": 108, "bulk_modulus_at_0_K_GPa": 108, "bulk_modulus_at_300_K_GPa": 105, "heat_capacity_at_constant_pressure_at_300_K_J_per_K_mol_atoms": 25.1, "specific_heat_at_300_K_J_per_g_K": 0.177, "electrons_part_of_heat_capacity_J_per_K_mol_atoms": 0.4, "calculated_wavevectors": [{"at": "q = (1/2, 0, 1/2)", "percent_of_zone": 50.0, "modes_as_cm-1_and_gruneisen_parameter": [[54, 0.4], [54, 0.4], [64, 1.8], [64, 1.8], [71, 1.6], [71, 1.6], [90, 1.5], [90, 1.5], [92, 1.5], [92, 1.5], [92, 1.8], [92, 1.8], [127, 2.2], [127, 2.2], [135, 2.4], [135, 2.4], [142, 2.1], [142, 2.1], [145, 2.4], [145, 2.4], [159, 1.6], [159, 1.6], [168, 1.8], [168, 1.8]]}, {"at": "q = (1/2, 1/2, 1/2)", "percent_of_zone": 50.0, "modes_as_cm-1_and_gruneisen_parameter": [[65, 0.3], [65, 0.3], [65, 0.3], [65, 0.3], [74, 1.9], [74, 1.9], [74, 1.9], [74, 1.9], [103, 1.7], [103, 1.7], [103, 1.7], [103, 1.7], [115, 2.3], [115, 2.3], [115, 2.3], [115, 2.3], [145, 2.4], [145, 2.4], [145, 2.4], [145, 2.4], [175, 1.83], [175, 1.83], [175, 1.83], [175, 1.83]]}]}, "structure": {"cell": {"a": 7.079, "b": 4.489, "c": 5.555}, "sites": [["Y", "4c", 0.1823, 0.25, 0.1405], ["Pt", "4c", 0.0433, 0.25, 0.6535]], "relaxed_in": "r²SCAN", "starting_structure": "a calculated one from the Materials Project"}, "ground_state": {"method": "r²SCAN", "program": "dft", "energy_above_hull_meV_per_atom": 0, "magnetic_order": "none"}, "notes_on_the_results": {"notes": ["The wavevectors were chosen by the learned potentials PET-OMAD and PET-MAD, which give 12.0 and 11.6 × 10⁻⁶/K for the mean coefficient at 300 K, on structures that the potentials relaxed and DFT didn't. To judge by them, this set may miss the mean coefficient by 0.7 × 10⁻⁶/K, and an axis by 1.8.", "By 1300 K its length along an axis has changed by over 1.7%, beyond which this first-order theory isn't trusted. At face value, and if the crystal stays solid, its mean coefficient is 10.6 × 10⁻⁶/K at 1300 K, which isn't counted as a result.", "No mode at these wavevectors has a negative Grüneisen parameter.", "In DFT the crystal has no imaginary mode at the wavevectors that were calculated for these numbers, near the volume that zero-point motion gives it. The electrons are smeared by 0.25 eV, which can hide an instability that comes from states near the Fermi level. The crystal is stable throughout the zone in the learned potentials PET-OMAD, PET-MAD and PET-OMat, on structures that the potentials relaxed and DFT didn't.", "A separate calculation of its harmonic spectrum, by frozen waves, found no imaginary mode at its own wavevectors."]}, "run_times": {"this_property": ["The learned potential PET-OMAD, relaxation, and quasi-harmonic phonons in supercells (8-atom unit cell): 1.8 min on 4 vCPUs (AMD EPYC).", "The learned potential PET-MAD, relaxation, and quasi-harmonic phonons in supercells (8-atom unit cell): 1.9 min on 4 vCPUs (AMD EPYC).", "The learned potential PET-OMat, relaxation, and quasi-harmonic phonons in supercells (8-atom unit cell): 1.7 min on 4 vCPUs (AMD EPYC).", "r²SCAN single point, 24 runs (8 atoms, 480 k-points): 14 to 57 s each on 4 vCPUs (AMD EPYC), summing to 13 min.", "r²SCAN single point, 42 runs (16 atoms): from 12 s (72 k-points) to 39 s (100 k-points) on 16 vCPUs, summing to 13 min.", "Together these used 4.8 vCPU-hours."]}}